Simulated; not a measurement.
{"formula": "Bi3GaO6", "space_group": "P2_1/c", "property": "refractive index and optical absorption", "method": {"name": "r²SCAN with spin–orbit coupling, by independent particles, with the shift that would give HSE06's gap without the coupling, and without excitons, local fields or phonons", "program": "dft", "known_error": "In our tests it missed 15 measured gaps of compounds of Tl, Pb or Bi by 0.4 eV on average, mostly too low, and eight refractive indices were 4% too high."}, "notes": ["Each transition is smeared by 0.1 eV, which limits how well an onset is placed.", "The remaining notes are on the crystal's structure and ground state.", "With spin–orbit coupling a gap in r²SCAN is usually too narrow, so it needn't be nearer the real one than the gap without."], "caution": "The crystal's structure or ground state is in some doubt; see the notes after the results.", "values": {"refractive_index_at_long_wavelengths": 2.61, "electronic_permittivity": 6.79, "refractive_index_at_589_nm": 2.81, "refractive_index_at_589_nm_by_polarisation": {"at 46° from c": 2.8, "at 13° from a": 2.82, "along b": 2.82}, "birefringence_at_long_wavelengths": 0.025, "birefringence_at_589_nm": 0.026, "abbe_number": 8.5, "onset_of_direct_absorption_at_1_per_μm_eV": 2.86, "onset_above_band_gap_eV": 0.12, "onset_of_direct_absorption_at_10_per_μm_eV": 3.1, "direct_absorption_at_589_nm_per_μm": 0, "efficiency_of_an_ideal_solar_cell_0.5_μm_thick_by_direct_absorption_percent": 5.9}, "structure": {"cell": {"a": 5.528, "b": 6.167, "c": 9.735, "beta": 123.3}, "sites": [["Bi", "2a", 0, 0, 0], ["Bi", "4e", 0.224, 0.038, 0.7351], ["Ga", "2d", 0.5, 0, 0.5], ["O", "4e", 0.1436, 0.157, 0.4604], ["O", "4e", 0.2692, 0.7195, 0.4229], ["O", "4e", 0.4046, 0.0608, 0.2731]], "relaxed_in": "r²SCAN", "starting_structure": "a calculated one from the Alexandria database"}, "ground_state": {"method": "r²SCAN", "program": "dft", "energy_above_hull_meV_per_atom": 116, "magnetic_order": "none"}, "notes_on_the_results": {"notes": ["Every transition is moved up by 0.58 eV, which without the coupling would make the least direct gap 3.15 eV, as in HSE06. The coupling narrows r²SCAN's least direct gap by 0.29 eV, to 2.27 eV, which the shift makes 2.86 eV. It narrows r²SCAN's band gap by 0.41 eV, and the same change turns the 3.14 eV in HSE06 into 2.73 eV.", "The polarisations' onsets lie close together: their spread, from where one reaches 1 per μm to where all do, is 0.01 eV.", "Up to 10 eV, the mean ε₂, smoothed, has peaks of 6.5 at 3.7 eV and 8.5 at 5.3 eV.", "Sunlight (AM1.5G) offers 3.7 mA/cm² above the band gap of 2.73 eV, of which a film 500 nm thick on a mirror, with no reflection at its front, absorbs 2.6 by direct transitions. With only the radiative loss of a perfect absorber with that gap, a film's efficiency would be 5.9%.", "Without the coupling, by the same functional and shift, absorption would reach 1 per μm at 3.20 eV, which is 0.06 eV above its band gap of 3.14 eV; the spread between polarisations would be 0.11 eV; the index at 589 nm would be 2.66; the Abbe number would be 13.2; a film's efficiency would be 2.8%.", "The remaining notes are on the crystal's structure and ground state.", "Another structure of this formula, one from Alexandria in space group Cmc2_1, lies 58 meV per atom below the crystal.", "Without spin–orbit coupling, a wide gap in r²SCAN of an oxide of Bi is typically within about 10% of the measured edge of absorption."]}, "run_times": {"this_property": ["r²SCAN single point (20 atoms, 36 k-points): 14 s on 4 vCPUs (AMD EPYC).", "HSE06 single point with band energies (20 atoms, 36 k-points, bands at 12 k-points): 54 s on 16 vCPUs (AMD EPYC).", "r²SCAN+SOC single point with band energies (20 atoms, 36 k-points, with a search for the band edges over many further k-points): 16 s on 16 vCPUs (AMD EPYC).", "r²SCAN+SOC single point with independent-particle optics (20 atoms, 126 k-points, 1,008-point k-mesh for the optics, 120 empty bands): 36 min on 32 vCPUs (AMD EPYC).", "r²SCAN single point with independent-particle optics (20 atoms, 126 k-points, 1,008-point k-mesh for the optics, 60 empty bands): 3.3 min on 16 vCPUs (AMD EPYC).", "r²SCAN single point with independent-particle optics (20 atoms, 60 k-points, 60 empty bands): 8.9 min on 4 vCPUs (AMD EPYC).", "Together these used 21 vCPU-hours."]}}